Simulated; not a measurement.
{"material": "amorphous SiO₂/largely crystalline HfO₂ with an oxide layer of 50% Ba and 50% Mg, at 10.9×10¹⁴ cations/cm²", "family": "thinner and thicker dipole layers between amorphous silica and largely crystalline hafnia", "design": {"dopant": "Ba", "codopant": "Mg", "share": 50, "cations": 12}, "added_cations_1e14_per_cm2": {"Ba": 5.44, "Mg": 5.44}, "method": "Learned potentials made this structure. NEP89 quenched the two films, and PET-MAD relaxed them, and then, with every mass set to 25 u, melted the middle of the stack at 5000 K, held it at 3200 K for 4.5 ps, cooled it to 1400 K in 9 ps and then to 100 K, and relaxed it. r²SCAN at 500 eV (PAW, Γ point, dipole correction) then relaxed it for up to 12 steps, towards 0.12 eV/Å. Atoms tagged 0 stayed where the potentials put them, and those tagged 2 moved as one body. The undoped stacks' and crystalline oxides' values were calculated beforehand in the DFT code, with the same PAW files. A threshold shift is the vacuum step of a blank, which is the same stack with a layer of HfO₂, less this stack's. The blank's layer has as many cations as this one. What HSE06 adds to the blank is taken from a blank with eight. No cell was tested for whether bonds still join the silica to the hafnia.", "check_against_measurements": "At this dose the method failed its check. With La, Al and Y, mean shifts from the blank were 0.37 V off, where predicting no shift gives 0.29, though the three came out in the measured order. From the stack with no layer, which wasn't the check's zero, they were 0.20 V off. The measured values were interpolated or scaled from other doses, and the other elements and quantities are unchecked at this one. No measured shift was compared for Ba. Measured with Mg alone, in other stacks: −0.2 V (Ritzenthaler et al., ICICDT 2015) and −0.5 V (Sato et al., VLSI Symposium 2008), both at unknown doses.", "limits": "There is no silicon channel, gate metal or fixed charge, and the layer was put at the interface by hand. The potentials have no explicit long-range electrostatics. PET-MAD's energies favour large dipoles more than r²SCAN's do, so it probably exaggerates differences between layers. The slab's free faces can set its gap. The melt's height is fixed by an assumed volume for each oxide, which the added thickness mostly repeats.", "note": "This is one small glass. Its step scatters from glass to glass by 0.6 to 1.2 V, depending on the layer, so only the mean of many is a prediction. A state's shares are as the DFT code divides it among the atoms, and another division would give other shares.", "zero_of_the_shifts": "The blank only adds HfO₂ to HfO₂, which should shift nothing, yet its vacuum step lies 0.41 ± 0.05 V from that of the stack with no layer, for an unknown cause. So the zero of these shifts is unsure by about that much, and those from the blank were mostly more negative than the measured ones.", "threshold_shift_of_all_cells_V": {"mean": -1.386, "standard_error": 0.094, "cells": 127, "mean_from_the_stack_with_no_layer": -0.976}, "r2SCAN": {"vacuum_step_hafnia_less_silica_eV": 0.591, "slab_gap_eV": 3.019, "highest_filled_state_shares": {"O": 0.95, "Si": 0.0, "Hf": 0.05, "Ba": 0.0, "Mg": 0.0}, "lowest_empty_state_shares": {"O": 0.56, "Si": 0.4, "Hf": 0.0, "Ba": 0.0, "Mg": 0.03}, "threshold_shift_V": -2.308, "largest_force_left_eV_per_angstrom": 0.077, "dopants": {"Ba": {"effective_coordination_number": 5.88, "oxygen_bond_angstrom": 2.715, "share_of_its_oxygens_on_Si": 0.46, "share_of_its_oxygens_on_Hf": 0.61}, "Mg": {"effective_coordination_number": 4.31, "oxygen_bond_angstrom": 2.024, "share_of_its_oxygens_on_Si": 0.76, "share_of_its_oxygens_on_Hf": 0.33}}, "Si_O_Si_bridges": 38, "oxygens_on_one_Si": 20, "O_O_bonds": 0}, "structure_from_the_learned_potentials": {"cell_angstrom": [10.5, 10.5, 30.0], "elements": "O O Si O O O O O O Si Si Si Si O O Si O Si O O O Si Si O O Si O O Si O O O O Si O Si Si O O Si O O O O O O O O Si O O O Si O O O O Si Si Si Si O Si Si O O O O O Si O O Hf O O Hf O Hf Hf O O O Hf Hf O O Hf O Hf O Hf O O O Hf O Hf O O O O O Hf O O O O O O O O O O O O O O O O Hf O O Hf Hf O O O Hf O O Hf Hf O O O Hf O O Hf Hf O Hf Hf Hf O O O Ba O O O Mg O Mg Mg Ba O Mg Ba Ba O Mg O O Ba Mg Ba O", "tags": "110010010100100011101110111010101001111001101001011001010110000100111010212121212121211122222212111112212222111211112111111211222211222212212122111111111111111111111111", "positions_angstrom": [[9.352, 9.749, 14.293], [4.543, 8.662, 9.86], [0.344, 5.976, 6.183], [9.718, 9.804, 5.372], [6.376, 1.572, 13.514], [4.152, 6.838, 7.87], [7.251, 0.693, 5.256], [5.317, 10.059, 11.988], [0.529, 8.757, 7.49], [9.358, 3.158, 13.376], [0.458, 9.596, 8.862], [3.5, 6.407, 6.443], [3.323, 6.627, 12.088], [6.832, 5.11, 6.733], [0.654, 3.058, 7.915], [5.507, 4.121, 6.602], [7.08, 10.408, 9.725], [8.184, 9.462, 10.548], [7.448, 4.904, 9.195], [6.113, 8.684, 7.876], [4.745, 4.023, 10.543], [5.982, 3.775, 9.514], [5.429, 8.658, 11.224], [4.323, 5.068, 5.986], [10.178, 7.557, 11.862], [3.142, 1.311, 15.616], [3.36, 5.958, 13.54], [5.189, 3.599, 8.11], [0.87, 2.191, 9.252], [5.562, 2.706, 5.73], [4.859, 7.284, 11.928], [8.28, 10.356, 7.459], [0.177, 3.93, 13.855], [6.818, 10.139, 8.142], [4.544, 0.043, 5.34], [3.097, 3.909, 10.886], [6.597, 2.82, 14.528], [8.252, 3.058, 14.609], [9.445, 9.246, 9.594], [5.759, 1.071, 5.893], [3.595, 9.379, 7.49], [0.604, 9.985, 12.267], [5.924, 4.22, 14.07], [9.48, 6.137, 7.113], [9.986, 1.63, 13.147], [8.721, 3.647, 7.463], [3.735, 7.748, 5.481], [3.514, 1.866, 17.14], [0.486, 8.895, 5.856], [10.22, 2.381, 10.301], [7.086, 8.284, 10.98], [1.92, 6.02, 6.661], [4.563, 8.34, 8.294], [3.906, 10.318, 15.609], [1.916, 9.595, 5.412], [2.276, 7.882, 12.183], [0.292, 7.362, 5.287], [0.899, 8.524, 11.531], [2.342, 5.049, 17.09], [8.717, 0.44, 5.988], [3.476, 9.358, 5.862], [0.119, 4.393, 5.704], [10.071, 3.192, 6.699], [9.732, 0.02, 12.968], [9.642, 1.796, 5.986], [0.574, 0.648, 8.486], [2.819, 3.375, 12.363], [2.301, 2.888, 9.83], [2.816, 5.565, 10.932], [8.234, 5.179, 7.6], [6.828, 2.589, 10.189], [5.866, 0.78, 7.489], [6.662, 5.905, 23.217], [9.482, 8.221, 20.791], [4.913, 7.018, 22.926], [4.988, 3.88, 17.234], [6.661, 4.532, 24.689], [4.848, 4.67, 20.586], [1.415, 3.241, 24.317], [3.328, 3.27, 20.902], [3.164, 4.532, 24.688], [7.504, 0.189, 16.205], [8.413, 8.491, 24.313], [4.976, 9.718, 20.429], [1.416, 9.746, 22.731], [1.546, 1.301, 15.346], [6.988, 1.139, 17.788], [10.211, 0.339, 21.018], [3.162, 5.905, 23.215], [3.162, 9.782, 24.689], [10.163, 0.658, 23.213], [10.163, 4.534, 24.69], [3.163, 2.091, 24.744], [6.663, 7.341, 24.742], [1.541, 9.866, 20.523], [1.414, 4.496, 22.734], [1.582, 4.363, 20.61], [8.499, 6.29, 18.732], [6.886, 8.067, 17.069], [8.579, 3.862, 12.164], [4.804, 6.159, 19.225], [8.411, 4.496, 22.734], [8.413, 3.241, 24.317], [10.225, 5.373, 21.074], [10.163, 2.093, 24.741], [3.162, 7.341, 24.74], [4.913, 1.77, 22.927], [10.163, 7.344, 24.741], [6.647, 0.442, 21.129], [8.661, 6.993, 14.924], [8.2, 2.673, 17.971], [8.411, 9.746, 22.729], [8.366, 0.099, 18.798], [6.623, 5.433, 21.034], [3.222, 8.595, 20.79], [1.213, 2.716, 19.533], [8.412, 7.021, 22.926], [5.112, 0.562, 18.847], [5.36, 3.229, 19.147], [7.843, 8.819, 15.418], [3.11, 5.812, 21.055], [6.643, 8.518, 20.122], [8.348, 9.818, 20.611], [6.663, 0.655, 23.217], [2.662, 6.664, 17.233], [4.347, 8.557, 18.502], [10.162, 9.784, 24.683], [1.414, 8.491, 24.313], [4.913, 9.743, 22.732], [1.414, 1.773, 22.926], [10.154, 6.826, 19.682], [3.183, 2.028, 19.31], [4.914, 4.494, 22.732], [6.664, 2.091, 24.743], [6.664, 9.782, 24.688], [4.914, 8.489, 24.316], [6.297, 8.762, 14.282], [8.413, 1.772, 22.926], [3.163, 0.656, 23.218], [2.991, 7.19, 19.294], [1.413, 7.021, 22.925], [6.587, 7.027, 18.69], [10.162, 5.906, 23.218], [4.914, 3.24, 24.315], [8.461, 10.426, 11.841], [0.874, 4.707, 16.591], [6.176, 5.419, 17.194], [0.644, 6.464, 14.206], [1.134, 8.293, 19.296], [1.335, 5.759, 19.185], [3.24, 0.617, 20.991], [5.29, 10.476, 14.036], [3.111, 4.178, 18.304], [3.798, 10.181, 17.616], [6.531, 1.143, 11.587], [7.478, 6.224, 12.762], [3.724, 2.165, 14.398], [3.947, 4.087, 13.955], [4.649, 7.236, 15.682], [0.021, 1.419, 17.452], [3.544, 4.635, 15.938], [8.635, 3.37, 10.308], [2.141, 0.266, 18.751], [1.395, 8.942, 10.004], [8.278, 3.445, 20.468], [1.568, 2.433, 13.647], [8.736, 4.864, 16.54], [6.108, 2.556, 16.11]]}, "structure_after_r2SCAN": {"cell_angstrom": [10.5, 10.5, 30.0], "elements": "O O Si O O O O O O Si Si Si Si O O Si O Si O O O Si Si O O Si O O Si O O O O Si O Si Si O O Si O O O O O O O O Si O O O Si O O O O Si Si Si Si O Si Si O O O O O Si O O Hf O O Hf O Hf Hf O O O Hf Hf O O Hf O Hf O Hf O O O Hf O Hf O O O O O Hf O O O O O O O O O O O O O O O O Hf O O Hf Hf O O O Hf O O Hf Hf O O O Hf O O Hf Hf O Hf Hf Hf O O O Ba O O O Mg O Mg Mg Ba O Mg Ba Ba O Mg O O Ba Mg Ba O", "tags": "110010010100100011101110111010101001111001101001011001010110000100111010212121212121211122222212111112212222111211112111111211222211222212212122111111111111111111111111", "positions_angstrom": [[9.514, 9.734, 14.36], [4.569, 8.674, 9.852], [0.344, 5.976, 6.183], [9.718, 9.804, 5.372], [6.463, 1.456, 13.345], [4.152, 6.838, 7.87], [7.251, 0.693, 5.256], [5.471, 9.875, 12.015], [0.529, 8.757, 7.49], [9.512, 3.013, 13.24], [0.458, 9.596, 8.862], [3.5, 6.407, 6.443], [3.446, 6.499, 11.949], [6.832, 5.11, 6.733], [0.654, 3.058, 7.915], [5.507, 4.121, 6.602], [7.118, 10.396, 9.728], [8.228, 9.409, 10.526], [7.453, 4.901, 9.172], [6.113, 8.684, 7.876], [4.831, 3.924, 10.549], [6.045, 3.749, 9.487], [5.525, 8.526, 11.177], [4.323, 5.068, 5.986], [10.293, 7.379, 11.728], [3.325, 1.117, 15.4], [3.511, 5.825, 13.393], [5.189, 3.599, 8.11], [0.939, 2.162, 9.222], [5.562, 2.706, 5.73], [4.988, 7.095, 11.75], [8.28, 10.356, 7.459], [0.293, 3.798, 13.782], [6.818, 10.139, 8.142], [4.544, 0.043, 5.34], [3.165, 3.827, 10.792], [6.739, 2.686, 14.347], [8.394, 2.822, 14.44], [9.46, 9.218, 9.536], [5.759, 1.071, 5.893], [3.595, 9.379, 7.49], [0.711, 9.786, 12.276], [6.08, 4.103, 13.941], [9.48, 6.137, 7.113], [10.162, 1.502, 13.006], [8.721, 3.647, 7.463], [3.735, 7.748, 5.481], [3.721, 1.68, 16.922], [0.486, 8.895, 5.856], [10.329, 2.351, 10.307], [7.161, 8.18, 10.822], [1.92, 6.02, 6.661], [4.563, 8.34, 8.294], [4.138, 10.164, 15.36], [1.916, 9.595, 5.412], [2.411, 7.756, 12.049], [0.292, 7.362, 5.287], [1.001, 8.379, 11.468], [2.518, 4.908, 17.021], [8.717, 0.44, 5.988], [3.476, 9.358, 5.862], [0.119, 4.393, 5.704], [10.071, 3.192, 6.699], [9.87, -0.107, 12.961], [9.642, 1.796, 5.986], [0.574, 0.648, 8.486], [2.852, 3.3, 12.25], [2.411, 2.801, 9.709], [2.892, 5.474, 10.778], [8.234, 5.179, 7.6], [6.896, 2.525, 10.078], [5.866, 0.78, 7.489], [6.941, 5.692, 22.904], [9.665, 7.952, 20.441], [5.193, 6.805, 22.614], [5.182, 3.669, 17.012], [6.94, 4.318, 24.377], [5.077, 4.438, 20.288], [1.694, 3.028, 24.005], [3.584, 3.034, 20.67], [3.443, 4.319, 24.375], [7.154, -0.152, 15.843], [8.693, 8.278, 24.0], [5.239, 9.476, 20.154], [1.695, 9.533, 22.418], [1.722, 1.014, 15.178], [7.138, 0.849, 17.513], [10.451, 0.103, 20.658], [3.441, 5.692, 22.902], [3.442, 9.568, 24.376], [10.442, 0.445, 22.9], [10.442, 4.321, 24.377], [3.443, 1.878, 24.431], [6.943, 7.128, 24.429], [1.805, 9.638, 20.249], [1.694, 4.282, 22.421], [1.866, 4.125, 20.308], [8.811, 5.883, 18.507], [7.233, 7.734, 16.977], [8.711, 3.762, 12.071], [5.036, 5.94, 18.926], [8.691, 4.283, 22.422], [8.693, 3.028, 24.004], [10.533, 5.152, 20.773], [10.443, 1.88, 24.429], [3.442, 7.127, 24.427], [5.193, 1.556, 22.614], [10.443, 7.131, 24.428], [6.944, 0.242, 20.791], [9.043, 6.81, 14.824], [8.432, 2.324, 17.697], [8.691, 9.532, 22.416], [8.556, -0.3, 18.35], [6.889, 5.244, 20.626], [3.489, 8.372, 20.553], [1.456, 2.464, 19.295], [8.692, 6.807, 22.613], [5.351, 0.351, 18.582], [5.602, 2.985, 18.902], [8.117, 8.524, 15.357], [3.357, 5.596, 20.747], [6.878, 8.264, 19.891], [8.6, 9.582, 20.272], [6.942, 0.442, 22.904], [2.854, 6.54, 16.984], [4.574, 8.379, 18.262], [10.442, 9.571, 24.37], [1.694, 8.278, 24.001], [5.192, 9.53, 22.42], [1.694, 1.559, 22.614], [10.431, 6.566, 19.384], [3.449, 1.783, 19.077], [5.193, 4.28, 22.419], [6.943, 1.878, 24.43], [6.943, 9.569, 24.376], [5.193, 8.276, 24.003], [6.692, 8.321, 14.082], [8.692, 1.559, 22.613], [3.442, 0.442, 22.905], [3.259, 7.016, 19.042], [1.692, 6.808, 22.612], [6.919, 6.648, 18.594], [10.442, 5.693, 22.905], [5.193, 3.027, 24.002], [8.582, 10.237, 11.868], [1.108, 4.51, 16.393], [6.466, 5.135, 17.003], [1.004, 6.286, 14.291], [1.391, 8.056, 19.059], [1.61, 5.495, 18.808], [3.508, 0.39, 20.714], [5.839, 10.21, 14.155], [3.357, 3.974, 18.163], [4.026, 9.974, 17.349], [6.413, 1.069, 11.462], [7.855, 6.211, 12.614], [3.775, 2.119, 14.252], [4.093, 3.977, 13.814], [4.96, 6.961, 15.566], [0.274, 1.122, 17.295], [3.746, 4.51, 15.825], [8.705, 3.26, 10.25], [2.402, 0.019, 18.492], [1.43, 8.912, 9.949], [8.542, 3.203, 20.159], [1.719, 2.308, 13.592], [8.98, 4.546, 16.318], [6.295, 2.356, 15.914]]}, "run_times": ["melt and quench of 2 cells with the learned potential PET-MAD, 64 runs (168 atoms): 2,081 to 5,093 s each on 4 vCPUs (AMD EPYC, Intel Xeon).", "r²SCAN relaxation, 127 runs (168 atoms): 87 to 958 s each on 16 vCPUs (AMD EPYC, Intel Xeon).", "HSE06 single point, 4 runs (168 atoms): 447 to 773 s each on 16 vCPUs (AMD EPYC, Intel Xeon)."]}